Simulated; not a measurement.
{"formula": "Ca4ZrTi3Si4O20", "space_group": "P-1", "property": "spin–orbit splittings at the band edges", "method": {"name": "r²SCAN with spin–orbit coupling", "program": "dft", "known_error": "In our tests on 11 semiconductors with no atom heavier than tellurium, r²SCAN's split-off energies were typically 5% under the measured ones (in Carrier and Wei, arXiv:cond-mat/0403409), while its gaps are usually too narrow, and its spin splittings have had only one test against measurement (Sakano et al., arXiv:1205.3005)."}, "notes": ["The bands, and so the gap, were made self-consistent with spin–orbit coupling, with no atom moved.", "The crystal has an inversion, which with time reversal keeps every level twofold, so no band's spins are split.", "But for a few atoms, the crystal's cell is nearly 2 copies of a smaller one. The smaller cell's bands and phonon branches are folded into this one's zone, so a gap may be direct, or a state or mode lie at Γ, only by that folding.", "Coordinates of k are in the reciprocal axes of the conventional cell.", "The remaining notes are on the crystal's structure and ground state.", "In a wide-gap oxide of Ti, V, Nb, Ta, Mo or W, the gap in r²SCAN is typically 0 to 15% below the measured edge of absorption, by our tests."], "structure": {"cell": {"a": 6.609, "b": 7.12, "c": 8.766, "alpha": 89.46, "beta": 89.23, "gamma": 66.4}, "sites": [["Ca", "2i", 0.0056, 0.2735, 0.6652], ["Ca", "2i", 0.495, 0.2607, 0.1722], ["Zr", "1a", 0, 0, 0], ["Ti", "1c", 0, 0.5, 0], ["Ti", "1f", 0.5, 0, 0.5], ["Ti", "1h", 0.5, 0.5, 0.5], ["Si", "2i", 0, 0.7507, 0.6779], ["Si", "2i", 0.4946, 0.2544, 0.8166], ["O", "2i", -0.0014, 0.7376, 0.0817], ["O", "2i", 0.1067, 0.372, 0.2097], ["O", "2i", 0.1057, 0.8802, 0.7779], ["O", "2i", 0.1839, 0.5814, 0.5669], ["O", "2i", 0.1852, 0.0987, 0.4392], ["O", "2i", 0.311, 0.4192, 0.9297], ["O", "2i", 0.3302, 0.901, 0.0636], ["O", "2i", 0.4007, 0.1194, 0.7102], ["O", "2i", 0.3978, 0.6167, 0.29], ["O", "2i", 0.4947, 0.7504, 0.5685]], "relaxed_in": "r²SCAN", "starting_structure": "a calculated one from the Materials Project"}, "values": {"r²SCAN_gap_without_the_coupling_eV": 3.45, "r²SCAN_gap_with_the_coupling_eV": 3.45, "valence_top_at": "near k = (0.48, 0.46, 0.37)", "conduction_bottom_at": "Γ", "valence_spin_splitting_meV": 0, "valence_spin_splitting_coefficient_α_eV_Å": 0, "conduction_spin_splitting_meV": 0, "conduction_spin_splitting_coefficient_α_eV_Å": 0}, "ground_state": {"method": "r²SCAN", "program": "dft", "energy_above_hull_meV_per_atom": 10, "magnetic_order": "none"}, "notes_on_the_results": {"notes": ["Without the coupling, neither edge is a threefold level that lies clear of the other bands, so no split-off energy is given."]}, "run_times": {"this_property": ["r²SCAN+SOC single point with band energies (32 atoms, 24 k-points, with a search for the band edges over many further k-points): 33 s on 16 vCPUs (AMD EPYC)."]}}